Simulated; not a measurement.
{"formula": "MgRuSn", "space_group": "I4mm", "property": "band gap", "method": {"name": "HSE06, without phonons or spin–orbit coupling, but for the values that name the coupling", "program": "dft", "known_error": "In our tests on 13 compounds of Ru, Rh or Os without moments, to which it gave under 2.3 eV, HSE06's gap was always wider than the measured one, by 0.35 eV on average."}, "notes": ["HSE06's band edges were sought on its k-mesh, at points where the ground state's bands lie at or near their edges, and where its own levels pointed to a narrower gap. So a place that symmetry doesn't fix is usually taken from those bands, and is only rough.", "The change that spin–orbit coupling makes to the gap is from HSE06 made self-consistent with it.", "Coordinates of k are in the reciprocal axes of the conventional cell."], "caution": "Some of these results are doubtful; see the notes after them.", "structure": {"cell": {"a": 3.346, "c": 9.168}, "sites": [["Mg", "2a", 0, 0, 0], ["Ru", "2a", 0, 0, 0.3424], ["Sn", "2a", 0, 0, 0.6883]], "relaxed_in": "r²SCAN", "starting_structure": "a calculated one from the Open Quantum Materials Database"}, "values": {"band_gap_eV": 0.11, "gap_type": "indirect", "valence_top_at": "near k = (0.21, 0.21, 0)", "conduction_bottom_at": "near k = (0.33, 0, 1)", "least_direct_gap_eV": 0.96, "least_direct_gap_at": "zone-boundary point k = (0.5, 0.5, 0)", "band_gap_with_spin_orbit_eV": 0.0}, "ground_state": {"method": "r²SCAN", "program": "dft", "energy_above_hull_meV_per_atom": 18, "band_gap_eV": 0.0, "band_gap_with_spin_orbit_eV": 0.0, "magnetic_order": "none"}, "notes_on_the_results": {"notes": ["With the coupling, any gap is under 0.05 eV.", "The remaining notes are on the crystal's structure and ground state.", "The crystal lies 18 meV per atom above another structure of this formula, one from OQMD in space group P4/nmm.", "Spin–orbit coupling takes the ground state's density of states at the Fermi level from 0.09 to 0.07 per eV per atom."]}, "run_times": {"this_property": ["HSE06 single point with band energies, 2 runs (3 atoms, 256 k-points): 11 s (bands at 4 k-points) and 13 s (bands at 5 k-points) on 16 vCPUs (AMD EPYC).", "HSE06+SOC single point with band energies (3 atoms, 256 k-points, bands at 2 k-points): 57 s on 16 vCPUs (AMD EPYC).", "Together these used 22 vCPU-minutes."]}}